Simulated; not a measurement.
{"fragment": "SiH3I", "formula": "SiH3I", "face": "tetragonal WSi₂(112)", "about": "Part of a network of reactions for the thermal atomic layer deposition of WSi2 on itself. The slab was cut from the crystal at rev-vdW-DF2's lattice (a = 3.226, c = 7.858 Å), and is 8.4 Å thick, with its lowest 57% of atoms held and Si outermost. In rev-vdW-DF2 it had the lowest surface energy of 19 endings of 9 low-index faces that aren't polar, each in its smallest cell, at chemical potentials midway between those of the film's equilibria with its two neighbouring solids. In rev-vdW-DF2's tests of this slab with Cl, CO and an adatom, a finer k-mesh than the energies' moved an energy of adsorption by up to 0.005 eV (0.3%), a wider cell (where the site was the same) by 0.04 eV (2.4%), and more held layers by 0.09 eV (5.5%), where the percentages are of those energies' mean size. Its outer atoms shift off their symmetric places, in patterns that lie within 0.02 eV a cell of one another. The film is taken to be this form of the crystal, though it may grow in another, or be amorphous.", "method": "Plane-wave PAW DFT. rev-vdW-DF2 made the structures and vibrations, from starts that learned potentials proposed, and r²SCAN+rVV10, optB88-vdW and RPBE are single points on those structures. optB88-vdW is close kin to rev-vdW-DF2, so their agreement shows little, and RPBE has no dispersion, so it binds large fragments too weakly. A star marks what is adsorbed. Each fragment is alone in its cell on a clean face, where a film that grows is crowded and rough. Energies are electronic, with no zero-point energy unless they say so. The slab is W24Si60, with its lowest 48 atoms held, in a cell of 1.24 nm² by 25 Å, with a dipole correction. Its k-mesh is 2×2 shifted for structures and 3×3 for energies, which are extrapolated from a Gaussian smearing of 0.2 eV. Each energy had a search for lower electronic states. rev-vdW-DF2's also tested for a magnet, and the other methods have spin only where it found one. Free molecules and solids were relaxed in rev-vdW-DF2 too, in cells and meshes of their own, and each method has one cutoff for them and the slab. Atoms count as bonded within 1.22 times the sum of their covalent radii plus 0.1 Å, and hollows of different stacking aren't told apart. Wavenumbers are with the slab held still, so by the reduced mass the stretch of a bond to one of its atoms is too low, by up to about half where that atom is much the lighter.", "search": "The learned potential PET-MAD relaxed 40 starts, which were made by bringing the free molecule down onto the face, so a form that lies behind a barrier isn't among them. It then tried 16 changes to the lowest. Another learned potential relaxed 96 more starts. DFT relaxed 5 of the proposed structures.", "known_errors": ["Against 9 binding energies of H, O and small molecules on Ru, Rh and Ir, derived from measurements, the mean absolute error was 0.33 eV (29% of the mean size) in rev-vdW-DF2, 0.49 (43%) in r²SCAN+rVV10, 0.33 (29%) in optB88-vdW and 0.29 (25%) in RPBE. In rev-vdW-DF2, all of them were too strong. RPBE's error is mostly that of NH₃ and two alkanes, which it binds too weakly or not at all. In rev-vdW-DF2, 7 differences between them of over 0.2 eV (0.61 on average) were 25% off, and 100% had the right sign. So rev-vdW-DF2 missed our pass mark (0.2 eV and 25%, with differences under 50% off and 85% right in sign). Trends between faces are barely tested. No measured case had a halogen, a precursor or a large ligand, or was on Mo or a compound.", "A random 75 early fragments were searched again, about three times as hard and from another seed. In rev-vdW-DF2 that found a state over 0.1 eV lower (3% of a mean formation energy) in 6 of them, by at most 0.8 eV. The larger ones among them had had about 50 to 65 starts on PET-MAD, where later ones have 112."], "adsorption_energy_eV": {"reaction": "SiH3I(g) → SiH3I*", "rev-vdW-DF2": -0.49, "r²SCAN+rVV10": -0.52, "optB88-vdW": -0.54, "RPBE": 0.12, "range": "0.66 eV, 158% of their mean size (0.05 eV without RPBE)", "signs": "differ, but only by RPBE's"}, "formation_energy_eV": {"reaction": "SiH4(g) + HI(g) → SiH3I* + H2(g)", "rev-vdW-DF2": -1.15, "r²SCAN+rVV10": -1.22, "optB88-vdW": -1.21, "RPBE": -0.49, "range": "0.73 eV, 72% of their mean size (0.07 eV without RPBE)", "signs": "agree"}, "desorption": {"about": "Whole, by detailed balance with an ideal gas, assuming that every collision sticks with no barrier, on 15 sites a nm². It may react sooner. The adsorbate's atoms vibrate harmonically on a rigid slab, with imaginary modes and those under 50 cm⁻¹ raised to that, which understates the entropy of what is loosely bound.", "°C": [200, 300, 400], "rev-vdW-DF2_zero_point_change_on_adsorbing_eV": 0.02, "free_energy_of_adsorption_at_10_Pa_eV": {"rev-vdW-DF2": [0.66, 0.89, 1.11], "r²SCAN+rVV10": [0.63, 0.86, 1.08], "optB88-vdW": [0.61, 0.84, 1.06]}, "log10_rate_constant_per_s": {"rev-vdW-DF2": [10.9, 11.6, 12.1], "r²SCAN+rVV10": [10.6, 11.3, 11.8], "optB88-vdW": [10.3, 11.1, 11.7], "range": [0.6, 0.5, 0.4]}, "unbound_at_this_structure_or_too_weakly_bound_for_a_rate_in": ["RPBE"]}, "in_rev-vdW-DF2": {"bonded": "no bond to the slab", "bonds_to_the_slab_Å": "none, and the nearest contact is 3.08 Å", "own_bonds_Å": {"Si1–H2": 1.49, "Si1–H3": 1.49, "Si1–H4": 1.49, "Si1–I5": 2.49}, "bader_charge_e": 0.07, "bader_charges_e": {"Si1": 2.46, "H2": -0.64, "H3": -0.64, "H4": -0.64, "I5": -0.48}, "work_function_eV": {"clean": 4.63, "with_it": 4.19}, "largest_move_of_a_slab_atom_Å": 0.1, "wavenumbers_cm-1": "14 26 37 39 72 156 324 550 558 834 883 904 2153 2188 2194", "poses_and_their_eV_above_it_on_the_structures_mesh": [["no bond to the slab", 0.0], ["no bond to the slab", 0.02]], "structure_Å": "Si1 0.00 0.00 3.03; H2 1.44 0.17 2.71; H3 -0.32 0.50 4.39; H4 -0.89 0.59 2.00; I5 -0.46 -2.45 3.07"}, "run_times": ["a search for a fragment's poses with the learned potential PET-MAD (89 atoms): 158 s on 16 vCPUs (AMD EPYC).", "relaxations with a learned potential, and not DFT (89 atoms): 14 s on one shared H100.", "rev-vdW-DF2 relaxation of a slab, 6 runs (84 to 89 atoms): 26 to 394 s each on 16 vCPUs (AMD EPYC, Intel Xeon).", "rev-vdW-DF2 single point on a slab, with a search for lower electronic states, 3 runs (84 to 89 atoms): 16 to 213 s each on 16 vCPUs (AMD EPYC).", "r²SCAN+rVV10 single point on a slab, with a search for lower electronic states, 2 runs (84 to 89 atoms): 82 to 211 s each on 16 vCPUs (AMD EPYC).", "optB88-vdW single point on a slab, with a search for lower electronic states, 2 runs (84 to 89 atoms): 29 to 91 s each on 16 vCPUs (AMD EPYC).", "RPBE single point on a slab, with a search for lower electronic states, 2 runs (84 to 89 atoms): 19 to 32 s each on 16 vCPUs (AMD EPYC).", "rev-vdW-DF2 force constants of an adsorbate by finite differences in the DFT code (89 atoms): 288 s on 16 vCPUs (AMD EPYC)."]}